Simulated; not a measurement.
{"formula": "Cu2HgSiSe4", "space_group": "Pmn2_1", "property": "point defect", "of": {"defect": "Si on Cu's site"}, "method": {"name": "HSE06 supercell at one k-point, with the atoms held where r²SCAN left them after a search in PBEsol, and corrected for its size", "program": "VASP 6.6.1, with our DFT code for the band gap and the permittivities, our DFT code for the step to the valence-band top, and pydefect 0.10.1 for the correction", "known_error": "This sort of defect wasn't checked systematically, but donors' levels deeper than 0.1 eV were 0.3 eV from measured ones on average, and anion vacancies' 0.5 eV. Any check of this hybrid's levels against measurement, here or in the notes, used r²SCAN's step from the supercell's highest filled level to the valence-band top. None was repeated with the hybrid's own step, which is used here. That step is calculated in our DFT code, and is taken to be the same in VASP."}, "notes": ["Only the nearest neighbours are listed, so longer bonds may be left out.", "The remaining notes are on the crystal's structure and ground state.", "The ground state's two gaps alone don't show whether spin–orbit coupling has inverted the bands.", "r²SCAN puts Cu's and Ag's filled d levels too high, so such a compound's gap is typically 0.6 to 1.1 eV too narrow, and can close."], "caution": "Some of these results are doubtful; see the notes after them.", "structure": {"cell": {"a": 8.035, "b": 6.81, "c": 6.589}, "sites": [["Cu", "4b", 0.2517, 0.1738, 0], ["Hg", "2a", 0, 0.6493, 0.002], ["Si", "2a", 0, 0.3214, 0.4939], ["Se", "2a", 0, 0.2886, 0.8426], ["Se", "2a", 0, 0.6492, 0.4066], ["Se", "4b", 0.2268, 0.1574, 0.3642]], "relaxed_in": "r²SCAN", "starting_structure": "a calculated one from the Materials Project"}, "values": {"host_band_gap_eV": 1.05, "stable_charges": null, "transition_levels": [{"charges": "+3/+1", "above_valence_band_eV": 0.23, "below_conduction_band_eV": 0.81}, {"charges": "+1/0", "above_valence_band_eV": null, "below_conduction_band_eV": null}]}, "ground_state": {"method": "r²SCAN", "program": "our DFT code", "energy_above_hull_meV_per_atom": 0, "magnetic_order": "none"}, "notes_on_the_results": {"notes": ["Charges from +3 to +1 were calculated, in a supercell of 48 atoms whose images lie 9.5 Å apart. There, at one mean-value k-point, away from Γ, VASP relaxed ten defect structures with PBEsol, and then, with r²SCAN, the best at each charge that the defect held. A relaxation stops, often at its first step in the second functional, once it is predicted to gain under 4 meV more in the first or 8 meV in the second, and that gain is counted. One that runs out of steps may have up to 50 meV left. The size correction (after Kumagai and Oba) uses a static permittivity of 11.8 to 17.4 by axis, from our DFT code's perturbation theory with r²SCAN. That functional gives this crystal a direct gap of only 0.30 eV, so the permittivity is a rough one, from a coarse k-mesh that avoids the points of high symmetry.", "VASP then ran HSE06 on three of the defect's structures and on the perfect cell, with the atoms held. Those are the states that were stable in r²SCAN or might become so, and the hybrid hasn't tested any other charge. The valence-band top is the perfect cell's highest level, moved by HSE06's own step from its k-point to the true top, and the gap of 1.0 eV is HSE06's by our DFT code. These values leave out spin–orbit coupling, which narrows the ground state's gap by 0.02 eV. The step from the perfect cell's highest filled level to the valence-band top is 0.25 eV, by two HSE06 runs in our DFT code on r²SCAN's structures: the perfect supercell at its one k-point, and the crystal's own cell on a k-mesh. Having only one k-point shifts that level, usually downwards through the exact exchange, and counting the step from it cancels that error.", "The study in r²SCAN has these doubts. No charge more negative than +1 was calculated. The defect may rearrange again to take more carriers, so which of those are stable isn't known. The hybrid ran only on its structures, so a level beside a charge of 0 isn't settled here either.", "As the Fermi level rises through the gap, the defect's charge seems to go from +3 to +1, then 0. (+3/+1) lies 0.23 eV above the valence-band top and 0.81 eV below the conduction-band bottom. It takes more than one electron at once (negative U), and there the charge +2 lies 0.38 eV higher. (+1/0) is shallow: no supercell had that charge, and a hydrogen-like model with a calculated band mass of 0.11 free-electron masses binds it by under 0.01 eV. No negative state was found to be stable in the gap.", "Counting from the valence-band top, the study from r²SCAN's energies, in the same gap, has (+3/+1) at 0.27 eV; (+1/0) shallow, under 0.01 eV from the conduction-band bottom by a hydrogen-like model. Not all of that study's levels are settled.", "At a charge of +3, it has 4 Se at 2.32 to 2.36 Å, where Cu had 4 Se at 2.40 to 2.43 Å. At a charge of +1, it has 3 Se at 2.32 to 2.43 Å and 1 Hg at 2.50 Å, where Cu had 4 Se at 2.40 to 2.43 Å, and lies 1.4 Å off the site, and one Se atom has moved 0.8 Å off its site.", "No run was made at a charge of 0, so a deeper state there isn't ruled out. No run was made at a negative charge, since the search stops where PBEsol shows no level of the defect's own for more electrons, so such a state isn't ruled out. That near the valence-band top, and at so high a charge, (+3/+1) may not lie in the gap at all, given the error of the correction for the cell's size."]}, "run_times": {"this_property": ["Our DFT code, HSE06 single point with band energies (16 atoms, 54 k-points, bands at 1 k-point): 3.5 min on 16 vCPUs (AMD EPYC).", "Our DFT code, r²SCAN single point with band energies (16 atoms, 54 k-points, bands at 4 k-points): 27 s on 4 vCPUs (AMD EPYC).", "Our DFT code, r²SCAN DFPT permittivity and Born charges with their ground state (16 atoms, 36 k-points): 6.0 min on 16 vCPUs (AMD EPYC).", "Our DFT code, r²SCAN DFPT Γ-point phonons with their ground state (16 atoms, 36 k-points): 62 min on 16 vCPUs (AMD EPYC).", "pydefect, finite-size charge corrections, 19 runs: 2 to 3 s each on 4 vCPUs, summing to 40 s.", "Our DFT code, HSE06 single point of the perfect supercell for the step to the valence-band top (48 atoms, 1 k-point): 20 s on 16 vCPUs (Intel Xeon).", "Our DFT code, HSE06 single point with band edges for the step to the valence-band top (16 atoms, 48 k-points): 28 s on 16 vCPUs (Intel Xeon).", "Its runs, timed or not, include those on the perfect crystal, and the semilocal search for the defect's structures."]}}